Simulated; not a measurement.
{"formula": "Li2CrTiSe4", "space_group": "P2/m", "property": "plasma frequency and Fermi velocity", "method": {"name": "r²SCAN", "program": "The DFT code and BoltzTraP2 26.3.1", "known_error": "In our tests on 28 metals, its plasma frequencies missed the measured ones by 13% in the median and were mostly too high, most of all in the magnets Fe and FeSn, at 1.7 and 2.6 times the measured."}, "notes": ["BoltzTraP2 interpolated the bands from 2755 irreducible k-points. The sums over the Fermi surface are at 300 K, without spin–orbit coupling. The plasma frequency is Drude's, unscreened. All electrons are taken to have one mean free path λ, which isn't calculated. Correlations that make electrons heavier are left out.", "These are the figures of the magnetic order that is given, and can change much with that order.", "The remaining notes are on the crystal's structure and ground state.", "Without a U, r²SCAN can turn an insulating sulfide or selenide with moments into a metal, as r²SCAN did GaV₄S₈ in our tests, though most such metals had no gap in HSE06 either.", "r²SCAN can give a metal moments that are too large, or that the real one lacks, and can choose the wrong order."], "caution": "Some of these results are doubtful; see the notes after them.", "values": {"plasma_frequency_eV": 1.42, "rms_fermi_velocity_1e5_m_per_s": 2.26, "resistivity_times_mean_free_path_1e-16_ohm_m2": 60.9, "lowest_plasma_frequency_eV": 0.44, "highest_plasma_frequency_eV": 1.84, "resistivity_times_mean_free_path_along_best_axis_1e-16_ohm_m2": 41.2, "resistivity_times_mean_free_path_along_worst_axis_1e-16_ohm_m2": 512, "spin_polarisation_of_current_percent": 100}, "structure": {"cell": {"a": 6.481, "b": 3.706, "c": 6.665, "beta": 108.8}, "sites": [["Li", "1a", 0, 0, 0], ["Li", "1e", 0.5, 0.5, 0], ["Cr", "1f", 0, 0.5, 0.5], ["Ti", "1g", 0.5, 0, 0.5], ["Se", "2m", 0.2385, 0, 0.7283], ["Se", "2n", 0.2509, 0.5, 0.2684]], "relaxed_in": "r²SCAN", "starting_structure": "a calculated one from the Alexandria database"}, "ground_state": {"method": "r²SCAN", "program": "dft", "energy_above_hull_meV_per_atom": 33, "magnetic_order": "ferromagnetic", "kind_of_order_is_decided_in_this_method": false}, "notes_on_the_results": {"notes": ["The plasma frequency is 1.84 eV along b, 1.58 along a and 0.44 normal to the ab plane, with a root mean square of 1.42.", "The resistivity times λ is 41.2 × 10⁻¹⁶ Ω m² along a, 43.3 along b and 512 normal to the ab plane, with a harmonic mean of 60.9.", "The mean plasma frequency is 1.42 eV for the majority spin and 0.00 eV for the minority spin, which add in squares. In these sums the two spins have 0.29 and 0.00 states per eV and atom. With one relaxation time, the current's spin polarisation is 100%, in favour of the majority spin.", "In this method it has few carriers, whose number rests on a slight overlap of the bands, so these figures are only rough.", "The remaining notes are on the crystal's structure and ground state.", "The magnetic order is undecided, since the lowest states are too close to rank with confidence.", "The gap depends on the order: in r²SCAN and on the same k-points, another state, with opposed spins and no net moment, has a gap of 0.27 eV."]}, "run_times": {"this_property": ["r²SCAN single point with band energies, 9 runs (8 atoms, 768 k-points, spin-polarised): from 19 s (bands at 320 k-points) to 75 s (bands at 919 k-points) on 16 vCPUs, summing to 6.8 min.", "BoltzTraP2, band interpolation and Boltzmann transport, 4 runs (8 atoms, 4 bands): from 3 s (144 irreducible k-points) to 34 s (2,755 irreducible k-points) on 4 vCPUs (Intel Xeon), summing to 45 s.", "Together these used 1.9 vCPU-hours."]}}